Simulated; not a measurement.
{"formula": "Ta2NbSe2S4", "space_group": "Cm", "property": "magnetic moments under pressure", "method": {"name": "r²SCAN+rVV10, from cells of slightly less and more volume with the shape and atoms relaxed, at 0 K", "program": "dft", "known_error": "In our tests of r²SCAN on three strongly magnetic metals, the net moment's fall with pressure was within 12% of the measured one in two of them, but three times too small in YFe₂, and in 29 crystals whose d ln m/d ln V was 1 or more, another meta-GGA found no magnetic order in half, and typically differed by a factor of two in the rest."}, "notes": ["Its molecules, chains or layers are only weakly bound to one another, so the modulus, and any slope per GPa, is rough.", "The values leave out spin–orbit coupling.", "The remaining notes are on the crystal's structure and ground state.", "r²SCAN+rVV10 can give a metal moments that are too large, or that the real one lacks, and can choose the wrong order."], "structure": {"cell": {"a": 5.86, "b": 10.085, "c": 6.59, "beta": 106.95}, "sites": [["Ta", "4b", 0, 0.1649, 0], ["Nb", "2a", 0.4952, 0, 0.0012], ["Se", "4b", 0.2549, 0.3323, 0.2725], ["S", "2a", 0.0797, 0, 0.7527], ["S", "2a", 0.242, 0, 0.2467], ["S", "4b", 0.0871, 0.3323, 0.7606]], "relaxed_in": "r²SCAN+rVV10", "starting_structure": "a calculated one, made by putting other elements into a structure from the Materials Project or the Crystallography Open Database and relaxing it with the learned potential PET-OMat"}, "values": {"log_moment_slope_with_log_volume": 0.74, "hydrostatic_bulk_modulus_GPa": 35.8}, "ground_state": {"method": "r²SCAN+rVV10", "program": "dft", "energy_above_hull_meV_per_atom": 12, "magnetic_order": "antiferromagnetic"}, "notes_on_the_results": {"notes": ["With 2% less and more volume (steps of 0.02 in ln V), and the shape and atoms relaxed, in the same magnetic order, the pressure changes by +0.80 and −0.63 GPa, which is a bulk modulus of 35.8 GPa. Each 1% of volume changes a by 0.12%, b by 0.12% and c by 0.71%, and the angles too.", "The integral of the spin density's size, which is 0.23 μB per atom, changes by −1.66% when squeezed and by +1.32% when stretched, so d ln m/d ln V is 0.74.", "The remaining notes are on the crystal's structure and ground state.", "Spin–orbit coupling takes the ground state's density of states at the Fermi level from 0.22 to 0.28 per eV per atom."]}, "run_times": {"this_property": ["r²SCAN+rVV10 relaxation in a fixed cell, 7 runs (18 atoms, 240 k-points, spin-polarised): from 63 s (1 step) to 2.7 min (5 steps) on 16 vCPUs (AMD EPYC), summing to 13 min."]}}